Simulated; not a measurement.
{"step": "HCl* + O* → OH* + Cl*", "face": "CoSi₂(110)", "about": "Part of a network of reactions for the thermal atomic layer deposition of CoSi2 on itself. The slab was cut from the crystal at rev-vdW-DF2's lattice (a = 5.349 Å), and is 7.6 Å thick, with its lowest 60% of atoms held and Co and Si outermost. In rev-vdW-DF2 its surface energy is 16% above that of the lowest face that was tried, (111), at chemical potentials midway between those of the film's equilibria with its two neighbouring solids. In rev-vdW-DF2's tests of this slab with Cl, CO and an adatom, a finer k-mesh than the energies' moved an energy of adsorption by up to 0.03 eV (1.8%), a wider cell (where the site was the same) by 0.02 eV (1.3%), and more held layers by 0.03 eV (1.8%), where the percentages are of those energies' mean size.", "method": "Plane-wave PAW DFT in our DFT code. rev-vdW-DF2 made the structures and vibrations, from starts that learned potentials proposed, and r²SCAN+rVV10, optB88-vdW and RPBE are single points on those structures. optB88-vdW is close kin to rev-vdW-DF2, so their agreement shows little, and RPBE has no dispersion, so it binds large fragments too weakly. A star marks what is adsorbed. Each fragment is alone in its cell on a clean face, where a film that grows is crowded and rough. Energies are electronic, with no zero-point energy unless they say so. The slab is Co30Si60, with its lowest 54 atoms held, in a cell of 1.21 nm² by 25 Å, with a dipole correction. Its k-mesh is 2×2 shifted for structures and 3×3 shifted for energies, which are extrapolated from a Gaussian smearing of 0.2 eV. Each energy had a search for lower electronic states. rev-vdW-DF2's also tested for a magnet, and the other methods have spin only where it found one. Wavenumbers are with the slab held still, so by the reduced mass the stretch of a bond to one of its atoms is too low, by up to about half where that atom is much the lighter. Reactants and products are each at their lowest found, and apart, from runs that aren't among those timed here. Atoms count as bonded within 1.22 times the sum of their covalent radii plus 0.1 Å, and hollows of different stacking aren't told apart.", "search": "The learned potential PET-MAD began 18 scans and 40 guesses with the bonds half made, and refined the lowest, which it also tried at 24 other places. Another learned potential climbed from 32 copies of the lowest tops. DFT tried 3 of the lowest paths, and a lower one may exist. Moves between sites and conformers are taken to be faster than the step. One calculator jumped between all these structures, which is the likely cause of any warning on its trajectory's energy.", "known_errors": ["Against 15 barriers of small molecules on Ru, Rh, Ir and NiAl, derived from measurements (three are those of functionals that match molecular beams, one of them RPBE), the mean absolute error was 0.41 eV (46% of the mean size) in rev-vdW-DF2, 0.50 (55%) in r²SCAN+rVV10, 0.35 (39%) in optB88-vdW and 0.16 (18%) in RPBE. On average rev-vdW-DF2 put the 7 from the gas 0.56 eV (77%) too low, the 5 splittings on the surface 0.29 eV (31%) too low and the 3 recombinations 0.28 eV (22%) too high. In rev-vdW-DF2, 29 differences between them of over 0.2 eV (0.87 on average) were 58% off, and 86% had the right sign. So rev-vdW-DF2 missed our pass mark (0.2 eV and 25%, with differences under 50% off and 85% right in sign). RPBE met it. Trends between faces are barely tested. No measured case had a halogen, a precursor or a large ligand, or was on Mo or a silicide.", "A random 162 steps were searched again on PET-MAD alone, about three times as hard and from another seed. In rev-vdW-DF2 its top was over 0.1 eV lower (about 14% of a typical barrier) in 24, and that much higher in 11. Only 10 of the lower ones were converged saddles that lead to the products, and those were at most 0.5 eV lower.", "As a test of the program alone, VASP made r²SCAN+rVV10 single points on the same structures for 1099 steps of smaller fragments without spin. Its barriers differed from our DFT code's by a mean 0.004 eV (0.6% of their mean size), and by at most 0.03."], "outcome": "The top is a saddle that was converged on DFT's forces, with a negative curvature along its mode. DFT relaxations from its two sides gave the structures before and after it. Those could stop at 0.05 eV/Å, so either may be a shelf and no true minimum.", "top_above_the_reactants_eV": {"rev-vdW-DF2": -0.2, "r²SCAN+rVV10": -0.21, "optB88-vdW": -0.14, "RPBE": -0.07, "range": "0.14 eV, 90% of their mean size (0.07 eV without RPBE)"}, "reaction_energy_eV": {"rev-vdW-DF2": -0.54, "r²SCAN+rVV10": -0.65, "optB88-vdW": -0.46, "RPBE": -0.41, "range": "0.24 eV, 47% of their mean size (0.19 eV without RPBE)", "signs": "agree"}, "rates": {"about": "By transition-state theory, at kT/h over the highest in free energy of the top and the two sides, with no tunnelling, diffusion or count of equivalent paths. Where two fragments meet, a constant is per site, and is to be multiplied by both coverages. The adsorbate's atoms vibrate harmonically on a rigid slab, with imaginary modes and those under 50 cm⁻¹ raised to that, which understates the entropy of what is loosely bound.", "°C": [200, 300, 400], "forward": {"rev-vdW-DF2_zero_point_change_to_the_top_eV": -0.03, "rev-vdW-DF2_prefactor_over_the_top_at_300_°C_per_s": "2.8e+11", "log10_rate_constant_per_s": {"rev-vdW-DF2": [13.0, 13.1, 13.1], "r²SCAN+rVV10": [13.0, 13.1, 13.1], "optB88-vdW": [13.0, 13.0, 12.7], "RPBE": [12.6, 12.4, 12.2], "range": [0.4, 0.7, 0.9], "range_without_RPBE": [0.0, 0.1, 0.4]}}, "backward": {"rev-vdW-DF2_zero_point_change_to_the_top_eV": -0.12, "rev-vdW-DF2_prefactor_over_the_top_at_300_°C_per_s": "2.6e+12", "log10_rate_constant_per_s": {"rev-vdW-DF2": [9.1, 10.0, 10.7], "r²SCAN+rVV10": [7.8, 9.0, 9.9], "optB88-vdW": [9.9, 10.6, 10.9], "RPBE": [10.1, 10.5, 10.7], "range": [2.3, 1.6, 1.0], "range_without_RPBE": [2.1, 1.6, 1.0]}}}, "in_rev-vdW-DF2": {"apart": {"HCl*": "Cl to 1 Co", "O*": "O to 2 Si", "Cl*": "Cl to 1 Co and 1 Si", "OH*": "O to 2 Si"}, "along_the_path": {"before": {"eV_against_the_top_on_the_structures_mesh": -0.01, "parting_Cl1–H2_Å": 1.36, "forming_H2–O3_Å": 1.67, "bonded": "Cl to 1 Co; O to 2 Si"}, "top": {"eV_against_the_top_on_the_structures_mesh": 0.0, "parting_Cl1–H2_Å": 1.44, "forming_H2–O3_Å": 1.43, "bonded": "Cl to 1 Co; O to 2 Si"}, "after": {"eV_against_the_top_on_the_structures_mesh": -0.46, "parting_Cl1–H2_Å": 2.31, "forming_H2–O3_Å": 0.99, "bonded": "Cl to 1 Co and 1 Si; O to 2 Si"}}, "at_the_top": {"bonds_to_the_slab_Å": {"Cl1–Co(s)": [2.44], "O3–Si(s)": [1.75, 1.76]}, "own_bonds_Å": {"Cl1–H2": 1.44}, "bader_charge_e": -1.54, "bader_charges_e": {"Cl1": -0.44, "H2": 0.45, "O3": -1.55}, "work_function_eV": {"clean": 5.09, "with_it": 5.13}, "d_band_centre_of_the_bonded_atoms_when_clean_eV": -1.17, "largest_move_of_a_slab_atom_Å": 0.12, "wavenumbers_cm-1": "219i 79 131 209 334 496 795 866 1309", "structure_Å": "Cl1 0.00 0.00 2.42; H2 -0.80 -1.11 1.99; O3 -1.14 -2.18 1.10; Co(s) 0.69 0.40 0.11; Si(s) -2.44 -2.69 0.02; Si(s) 0.10 -1.89 -0.11"}}, "notes": ["In rev-vdW-DF2, r²SCAN+rVV10, optB88-vdW, RPBE the top lies below the reactants or the products, so the barrier is only the rise to the higher of those."], "notes_on_the_results": {"doubts": ["The minimum just before the top, with the reactants side by side, lies 0.20 eV below them apart, so the barrier from there is that much higher."]}, "run_times": ["a search for a fragment's poses with the learned potential PET-MAD (92 atoms): 136 s on 16 vCPUs (AMD EPYC).", "a search for a step's saddles with the learned potential PET-MAD (93 atoms): 3,657 s on 16 vCPUs (AMD EPYC).", "rev-vdW-DF2 search for a saddle and its ends in our DFT code, with the learned potential PET-MAD choosing the steps (93 atoms): 1,872 s on 16 vCPUs (AMD EPYC).", "rev-vdW-DF2 relaxation of a slab in our DFT code (90 atoms): 25 s on 16 vCPUs (AMD EPYC).", "rev-vdW-DF2 single point on a slab in our DFT code, with a search for lower electronic states, 3 runs (90 to 93 atoms): 59 to 470 s each on 16 vCPUs (AMD EPYC, Intel Xeon).", "r²SCAN+rVV10 single point on a slab in our DFT code, with a search for lower electronic states, 2 runs (90 to 93 atoms): 132 to 166 s each on 16 vCPUs (AMD EPYC, Intel Xeon).", "optB88-vdW single point on a slab in our DFT code, with a search for lower electronic states, 2 runs (90 to 93 atoms): 53 to 154 s each on 16 vCPUs (AMD EPYC, Intel Xeon).", "RPBE single point on a slab in our DFT code, with a search for lower electronic states, 2 runs (90 to 93 atoms): 38 to 47 s each on 16 vCPUs (AMD EPYC).", "searches for saddles and their ends with a learned potential, and not DFT (93 atoms): 30 s on one shared H100.", "rev-vdW-DF2 force constants of an adsorbate by finite differences in our DFT code (93 atoms): 289 s on 16 vCPUs (Intel Xeon)."]}